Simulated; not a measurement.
{"formula": "Rb2Zn(SeO4)2·6H2O", "space_group": "P2_1/c", "property": "refractive index and optical absorption", "method": {"name": "r²SCAN by independent particles, moved to HSE06's gap, without excitons, local fields, phonons or spin–orbit coupling", "program": "dft", "known_error": "In our tests on 54 crystals with direct gaps over 1.2 eV, it missed the refractive index measured below the gap by 3% on average, while Abbe numbers were about a quarter too high, and absorption near the edge was often only half the measured."}, "notes": ["The onsets share the error of HSE06's gap. In our tests on 19 crystals other than halides to which it gave over 6 eV, HSE06 missed the measured gap, mostly an edge of absorption, by 0.65 eV on average, and was usually too narrow.", "The remaining notes are on the crystal's structure and ground state.", "The gap in r²SCAN is typically 20 to 30% too narrow, by our tests."], "values": {"refractive_index_at_long_wavelengths": 1.55, "electronic_permittivity": 2.39, "refractive_index_at_589_nm": 1.56, "refractive_index_at_589_nm_by_polarisation": {"nearly perpendicular to the bc plane": 1.55, "along b": 1.56, "at 6° from c": 1.56}, "birefringence_at_long_wavelengths": 0.01, "birefringence_at_589_nm": 0.01, "abbe_number": 65, "onset_of_direct_absorption_at_1_per_μm_eV": 6.95, "onset_above_band_gap_eV": 0.9, "onset_of_direct_absorption_at_10_per_μm_eV": 7.39, "direct_absorption_at_589_nm_per_μm": 0, "efficiency_of_an_ideal_solar_cell_0.5_μm_thick_by_direct_absorption_percent": 0.0}, "measured": ["Measured: size of the birefringence 0.0169 (monoclinic Tutton's salt, single crystal, at 589 nm)."], "structure": {"cell": {"a": 6.368, "b": 12.566, "c": 9.297, "beta": 105.01}, "sites": [["Rb", "4e", 0.344, 0.1554, 0.6349], ["Zn", "2a", 0, 0, 0], ["H", "4e", -0.0026, 0.184, 0.8531], ["H", "4e", 0.0721, 0.5949, 0.7684], ["H", "4e", 0.0948, 0.1257, 0.2424], ["H", "4e", 0.3151, 0.0895, 0.2075], ["H", "4e", 0.334, 0.5561, 0.4029], ["H", "4e", 0.3231, 0.6385, 0.5266], ["Se", "4e", 0.2691, 0.6369, 0.0946], ["O", "4e", 0.0264, 0.1099, 0.8303], ["O", "4e", 0.0368, 0.6793, 0.1227], ["O", "4e", 0.1646, 0.112, 0.1619], ["O", "4e", 0.2268, 0.565, 0.9423], ["O", "4e", 0.2926, 0.5636, 0.4972], ["O", "4e", 0.4008, 0.5626, 0.2357], ["O", "4e", 0.4243, 0.7399, 0.0831]], "relaxed_in": "r²SCAN", "starting_structure": "a measured one from the Crystallography Open Database"}, "ground_state": {"method": "r²SCAN", "program": "dft", "energy_above_hull_meV_per_atom": 0, "magnetic_order": "none"}, "notes_on_the_results": {"notes": ["Every transition is moved up by 1.39 eV, which makes the least direct gap 6.08 eV, as in HSE06. The band gap in HSE06 is 6.04 eV, and without phonons nothing is absorbed between the two.", "The transition across r²SCAN's least direct gap, at Γ, is forbidden or nearly so: its Kane energy 2|p|²/m is under 0.01 eV. The first transition at that point whose mean Kane energy is 1 eV or more lies 1.08 eV higher.", "Direct absorption that is under 1 per μm, but can still matter in a thick piece, begins at the least direct gap of 6.08 eV.", "Some polarisation reaches 1 per μm at 6.90 eV, and at 7.17 eV all of them do, a spread of 0.27 eV. The first polarisation lies along b and the last at 25° from a, 90° apart.", "Up to 13 eV, the mean ε₂, smoothed by 0.1 eV, has peaks of 2.0 at 8.5 eV, 2.6 at 10.1 eV and 2.2 at 11.4 eV."]}, "run_times": {"this_property": ["HSE06 single point with band energies (62 atoms, 12 k-points, bands at 6 k-points): 36 s on 32 vCPUs (AMD EPYC).", "r²SCAN single point with independent-particle optics (62 atoms, 24 k-points, 322 bands, k·p interpolation between the k-points): 57 s on 16 vCPUs (AMD EPYC).", "r²SCAN single point with independent-particle optics (62 atoms, 24 k-points, 1 k-point for the optics, 107 empty bands): 33 s on 16 vCPUs (AMD EPYC).", "Together these used 43 vCPU-minutes."]}}